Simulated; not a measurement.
{"formula": "Mg2Zn3SeS4", "space_group": "I-4m2", "property": "point defect", "of": {"defect": "S on Se's site"}, "method": {"name": "HSE06 supercell at one k-point, with the atoms held where r²SCAN left them after a search in PBEsol, and corrected for its size", "program": "VASP 6.6.1, with our DFT code for the band gap and the permittivities, and pydefect 0.10.1 for the correction"}, "notes": ["Charges from +2 to −2 were calculated, in a supercell of 90 atoms whose images lie 11.7 Å apart. There, at one mean-value k-point, away from Γ, VASP relaxed 16 defect structures with PBEsol, and then, with r²SCAN, the best at each charge that the defect held. A relaxation stops, often at its first step in the second functional, once it is predicted to gain under 4 meV more in the first or 8 meV in the second, and that gain is counted. One that runs out of steps may have up to 50 meV left. The size correction (after Kumagai and Oba) uses a static permittivity of 7.5 to 7.9 by axis.", "VASP then ran HSE06 on one of the defect's structures and on the perfect cell, with the atoms held. Those are the states that were stable in r²SCAN or might become so, and the hybrid hasn't tested any other charge. The valence-band top is the perfect cell's highest level, moved by r²SCAN's step from its k-point to the true top, and the gap of 3.5 eV is HSE06's by our DFT code.", "An electron that might trap itself beside it wasn't sought. Only the nearest neighbours are listed, so longer bonds may be left out.", "The remaining notes are on the crystal's structure and ground state.", "The gap in r²SCAN is typically 20 to 30% too narrow, by our tests."], "caution": "Some of these results are doubtful; see the notes after them.", "values": {"host_band_gap_eV": 3.53, "stable_charges": [0], "transition_levels": []}, "structure": {"cell": {"a": 3.917, "c": 27.898}, "sites": [["Mg", "4e", 0, 0, 0.1925], ["Zn", "2a", 0, 0, 0], ["Zn", "4e", 0, 0, 0.4066], ["Se", "2c", 0, 0.5, 0.25], ["S", "4f", 0, 0.5, 0.0467], ["S", "4f", 0, 0.5, 0.6403]], "relaxed_in": "r²SCAN", "starting_structure": "a calculated one, made by putting other elements into a structure from the Materials Project or the Crystallography Open Database and relaxing it with the learned potential PET-OMat"}, "ground_state": {"method": "r²SCAN", "program": "our DFT code", "energy_above_hull_meV_per_atom": 41, "magnetic_order": "none"}, "notes_on_the_results": {"notes": ["The defect is neutral at every Fermi level, with no level found in the gap. No positive state was found to be stable in the gap. No negative state was found to be stable in the gap.", "Counting from the valence-band top, the study from r²SCAN's energies, in the same gap, has no level in the gap.", "At a charge of 0, it has 4 Mg at 2.44 Å, where Se had 4 Mg at 2.53 Å.", "HSE06 often makes so wide a gap too narrow, by a few tenths of an eV or, in the widest, by over 2 eV, so levels may lie further from one edge or both than is given, and one just inside the true gap may be missed."], "on_the_method": {"known_error": "This sort of defect wasn't checked systematically, but donors' levels deeper than 0.1 eV were 0.3 eV from measured ones on average, and anion vacancies' 0.5 eV."}}, "run_times": {"this_property": ["Our DFT code, r²SCAN single point (10 atoms, 49 k-points): 7 s on 4 vCPUs (AMD EPYC).", "Our DFT code, HSE06 single point with band energies (10 atoms, 49 k-points, bands at 2 k-points): 62 s on 16 vCPUs (AMD EPYC).", "Our DFT code, r²SCAN single point with band energies (10 atoms, 144 k-points, bands at 4 k-points): 10 s on 4 vCPUs (AMD EPYC).", "Our DFT code, r²SCAN DFPT Γ-point phonons, permittivity and Born charges with their ground state (10 atoms, 81 k-points, further k-points of its own for the field's response): 51 s on 4 vCPUs (AMD EPYC 9R45).", "pydefect, finite-size charge corrections, 18 runs: 2 to 5 s each on 4 vCPUs (AMD EPYC), summing to 52 s.", "Its runs, timed or not, include those on the perfect crystal, and the semilocal search for the defect's structures."]}}